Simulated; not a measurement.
{"formula": "ZnSn3Sb4", "space_group": "R3m", "property": "electric field gradients and quadrupole couplings", "method": {"name": "r²SCAN+rVV10", "program": "dft", "known_error": "In our tests on 74 crystals, 83 quadrupole couplings of various elements lay typically 10% from the measured ones, and within 25% four times in five, though small ones can be far off."}, "notes": ["The gradients are for atoms at rest. Vzz is the tensor's principal value of largest size. A coupling is the size of eQVzz/h, for the isotope's tabulated quadrupole moment Q (Stone, IAEA, INDC(NDS)-0833, 2021). A site's number counts its element's sites in the structure's order.", "Spin–orbit coupling is left out, which can move the gradients at and beside Sn and Sb. In our tests it moved some heavy elements' by next to nothing, and Bi's in Bi₂Se₃ by over half."], "caution": "Some of these results are doubtful; see the notes after them.", "values": {"sites": {"Zn": {"Vzz_1e21_V_per_m2": 7.95, "asymmetry": 0.0, "isotope": "67Zn", "quadrupole_coupling_size_MHz": 23.5, "highest_NQR_line_MHz": 7.04}, "Sn1": {"Vzz_1e21_V_per_m2": -1.2, "asymmetry": 0.0}, "Sn2": {"Vzz_1e21_V_per_m2": -6.13, "asymmetry": 0.0}, "Sn3": {"Vzz_1e21_V_per_m2": -2.38, "asymmetry": 0.0}, "Sb1": {"Vzz_1e21_V_per_m2": 19.1, "asymmetry": 0.0, "Vzz_axis": "along c (towards a neighbouring Sn)", "isotope": "121Sb", "quadrupole_coupling_size_MHz": 251, "highest_NQR_line_MHz": 75.4}, "Sb2": {"Vzz_1e21_V_per_m2": -13.9, "asymmetry": 0.0, "Vzz_axis": "along c", "isotope": "121Sb", "quadrupole_coupling_size_MHz": 183, "highest_NQR_line_MHz": 54.9}, "Sb3": {"Vzz_1e21_V_per_m2": 26.0, "asymmetry": 0.0, "Vzz_axis": "along c (towards a neighbouring Sn)", "isotope": "121Sb", "quadrupole_coupling_size_MHz": 341, "highest_NQR_line_MHz": 102}, "Sb4": {"Vzz_1e21_V_per_m2": -11.9, "asymmetry": 0.0, "Vzz_axis": "along c (towards a neighbouring Zn)", "isotope": "121Sb", "quadrupole_coupling_size_MHz": 156, "highest_NQR_line_MHz": 46.9}}}, "structure": {"cell": {"a": 4.397, "c": 50.643}, "sites": [["Zn", "3a", 0, 0, 0], ["Sn", "3a", 0, 0, 0.2532], ["Sn", "3a", 0, 0, 0.5028], ["Sn", "3a", 0, 0, 0.7312], ["Sb", "3a", 0, 0, 0.1973], ["Sb", "3a", 0, 0, 0.4237], ["Sb", "3a", 0, 0, 0.6758], ["Sb", "3a", 0, 0, 0.9453]], "relaxed_in": "r²SCAN+rVV10", "starting_structure": "a calculated one from the Alexandria database"}, "ground_state": {"method": "r²SCAN+rVV10", "program": "dft", "energy_above_hull_meV_per_atom": 102, "magnetic_order": "none"}, "notes_on_the_results": {"notes": ["By Löwdin's projections, Sb1's p orbital along the axis of Vzz holds 1.01 electrons, and the two across it 1.19 each on average; Sb2's p orbital along the axis of Vzz holds 1.28 electrons, and the two across it 1.03 each on average; Sb3's p orbital along the axis of Vzz holds 1.10 electrons, and the two across it 1.48 each on average. These counts move charge from anions to cations, so they compare only between sites with like neighbours, and to about 0.03 electron. In our tests such counts followed large changes of a gradient, but not always those of about 10%.", "At Zn, Sn1, Sn2 and Sn3, a coarser mesh of k-points may change the gradient by up to a quarter, or by 0.04 × 10²¹ V/m² where it is small."]}, "run_times": {"this_property": ["r²SCAN+rVV10 single point with electric field gradients, 2 runs (8 atoms): 32 s (675 k-points) and 51 s (1,600 k-points) on 16 vCPUs (Intel Xeon).", "r²SCAN+rVV10 single point (8 atoms, 361 k-points): 88 s on 4 vCPUs (Intel Xeon).", "Together these used 28 vCPU-minutes."]}}